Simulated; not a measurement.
{"formula": "Ce2MnO4", "space_group": "Fd-3m", "property": "band gap", "method": {"name": "HSE06, without phonons or spin–orbit coupling", "program": "dft", "known_error": "In our tests on 44 magnetic insulators of 3d metals, HSE06 missed the measured gap, mostly an edge of absorption, by 0.7 eV on average, and was usually too wide."}, "notes": ["HSE06 can hold up moments and open a false gap in a compound that is really a metal, as many with one d electron or a mixed valence are.", "The remaining notes are on the crystal's structure and ground state.", "r²SCAN+U can choose the wrong magnetic order, or give one to a crystal that really has none."], "caution": "The crystal's structure or ground state is in some doubt; see the notes after the results.", "values": {"band_gap_eV": 1.88, "gap_type": "direct", "valence_top_at": "Γ", "conduction_bottom_at": "Γ", "least_direct_gap_eV": 1.88, "sizes_of_the_largest_moments_within_atomic_spheres_μB": {"Mn": 4.26, "Ce": 0.92}}, "structure": {"origin_choice": 2, "cell": {"a": 9.771}, "sites": [["Ce", "16c", 0, 0, 0], ["Mn", "8b", 0.375, 0.375, 0.375], ["O", "32e", 0.2459, 0.2459, 0.2459]], "relaxed_in": "r²SCAN+U (U = 1 eV on Ce and 1.7 eV on Mn)", "starting_structure": "a calculated one from the Open Quantum Materials Database"}, "ground_state": {"method": "r²SCAN+U", "program": "dft", "energy_above_hull_meV_per_atom": 224, "band_gap_eV": 0.57, "magnetic_order": "antiferromagnetic", "kind_of_order_is_decided_in_this_method": false}, "notes_on_the_results": {"notes": ["The remaining notes are on the crystal's structure and ground state.", "One compound that might be among its lowest competing phases, Ce₁₆O₂₇ (from the Materials Project, space group P1, with 86 atoms in its primitive cell), went uncalculated, so the energy above the hull may be too low.", "The lowest calculated mixture of competing phases rests on the fitted energy of Mn, with which that metal's compounds are usually off by 0.1 eV for each of its atoms, and seldom by over 0.3. Alloys and other metal-rich compounds of Mn are left out in r²SCAN+U, and one of them might lower the mixture.", "The magnetic order is undecided, since the lowest states are too close to rank with confidence.", "The gap depends on the order: in r²SCAN+U and on the same k-points, another state, with a net moment of 1.0 μB per formula unit, has a gap that is 0.08 eV narrower."]}, "run_times": {"this_property": ["HSE06 single point with band energies (14 atoms, 3×3×3 k-mesh, bands at 4 k-points, spin-polarised): 2.0 min on 16 vCPUs (AMD EPYC)."]}}